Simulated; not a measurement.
{"formula": "Ho2Si4CN6", "space_group": "P2_1/c", "property": "effective masses", "method": {"name": "r²SCAN without spin–orbit coupling or phonons, as the bare bands' conductivity masses, averaged over each edge's carriers at 300 K", "program": "Our DFT code and BoltzTraP2 26.3.1", "known_error": "We have no test with 4f electrons in the core, and in our tests against HSE06 with spin–orbit coupling, r²SCAN's mean masses were 8% off for the electrons of 12 semiconductors and 13% off for the holes of nine, which were mostly too light."}, "notes": ["A carrier's mass is the harmonic mean over directions.", "The distance to the next band is the least at one k-point, among the states within 0.1 eV of the edge.", "Real 4f levels, which are left out, can lie within the gap, and then take the place of a band edge.", "Coordinates of k are in the reciprocal axes of the conventional cell.", "The remaining notes are on the crystal's structure and ground state.", "Ho is calculated as trivalent, with its 4f electrons held in the core, so their moment and levels are left out. Its PAW file is pslibrary's, regenerated with an added f projector that was set by agreement with VASP.", "The gap in r²SCAN is usually too narrow, but the 4f levels that are left out, above all Pr's and Tb's, can really lie inside a wide gap, and make the real one narrower still."], "caution": "Some of these results are doubtful; see the notes after them.", "values": {"electron_mass_mₑ": 1.7, "electron_masses_by_direction_mₑ": {"at 13° from a": 1.0, "along b": 2.0, "at 13° from the normal to the ab plane": 3.2}, "electron_density_of_states_mass_mₑ": 1.8, "effective_density_of_conduction_states_at_300_K_per_cm3": 6.1e+19, "conduction_bottom_at": "Γ", "distance_to_the_next_conduction_band_eV": 0.04, "hole_mass_mₑ": 2.4, "hole_masses_by_direction_mₑ": {"at 4° from a": 1.5, "along b": 2.0, "at 4° from the normal to the ab plane": 11}, "hole_density_of_states_mass_mₑ": 4.5, "effective_density_of_valence_states_at_300_K_per_cm3": 2.4e+20, "valence_top_at": "near k = (0.47, 0, −0.62)", "distance_to_the_next_valence_band_eV": 0.0}, "structure": {"cell": {"a": 5.901, "b": 9.9, "c": 11.839, "beta": 119.6}, "sites": [["Ho", "4e", 0.1552, 0.0877, 0.4175], ["Ho", "4e", 0.1707, 0.0669, 0.9057], ["Si", "4e", 0.1786, 0.2269, 0.6589], ["Si", "4e", 0.2974, 0.7046, 0.8234], ["Si", "4e", 0.3354, 0.7124, 0.5792], ["Si", "4e", 0.4957, 0.521, 0.2502], ["C", "4e", 0.475, 0.7089, 0.247], ["N", "4e", 0.0056, 0.2099, 0.0014], ["N", "4e", 0.021, 0.2388, 0.2466], ["N", "4e", 0.2023, 0.0532, 0.6362], ["N", "4e", 0.2561, 0.5348, 0.7769], ["N", "4e", 0.4409, 0.5445, 0.6009], ["N", "4e", 0.4598, 0.7126, 0.9902]], "relaxed_in": "r²SCAN", "starting_structure": "a calculated one from the Materials Project"}, "ground_state": {"method": "r²SCAN", "program": "our DFT code", "energy_above_hull_meV_per_atom": 0, "magnetic_order_without_4f_moments": "none"}, "notes_on_the_results": {"notes": ["HSE06 puts the valence top at zone-boundary point k = (0.5, 0, 0), so the holes' masses may differ from these."]}, "run_times": {"this_property": ["Our DFT code, r²SCAN single point with band energies, 7 runs (52 atoms, 16 k-points): from 10 s (bands at 1 k-point) to 2.1 min (bands at 320 k-points) on 16 vCPUs (AMD EPYC), summing to 7.2 min.", "BoltzTraP2, band interpolation and Boltzmann transport (52 atoms, 11 bands, 515 irreducible k-points): 10 s on 4 vCPUs (Intel Xeon).", "Together these used 1.9 vCPU-hours."]}}